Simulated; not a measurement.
{"formula": "MnSn2O2Br2", "space_group": "C2/m", "property": "magnetic ground state among collinear orders", "method": {"name": "r²SCAN+U+rVV10 (U = 1.7 eV on Mn)", "program": "dft", "known_error": "On oxides and halides with a U in our tests, it told rightly whether a magnet has a net moment or is an antiferromagnet in 158 of 184, missed measured ordered moments by 0.3 μB on average, and gave an order to 10 of 11 that really have none. Its competing phases and elements may have used any of our builds. Put on one zero, their energies agreed within 0.13 meV per atom in nine of ten, but about one magnetic run in fifty ended in another state."}, "notes": ["The moments are spins alone, and a site's is that within a sphere whose radius is about 0.4 of its atom's shortest bond.", "The values with spin–orbit coupling rest on a further run, with no atom moved and the spins started along c. All the others leave it out.", "In our tests on oxides, the gap in r²SCAN with a U missed measured ones by 0.5 eV on average, and was about as often too wide as too narrow."], "caution": "Some of these results are doubtful; see the notes after them.", "values": {"magnetic_order": "antiferromagnetic", "kind_of_order_is_decided_in_this_method": true, "net_moment_μB_per_formula_unit": 0.0, "site_moments_μB": {"Mn": [4.15, -4.15]}, "with_spin_orbit": {"sizes_of_spin_moments_μB": {"Mn": 4.14}}, "without_it_on_the_same_k_points": {"sizes_of_spin_moments_μB": {"Mn": 4.15}}, "list_of_orders": [{"order": "the ground state's order (spins opposed in all of the Mn–Mn pairs at 3.68 Å, half at 6.34 Å and half at 7.08 Å)", "energy_meV_per_magnetic_atom": -6.0}, {"order": "spins opposed in half of the Mn–Mn pairs at 3.68 Å, 1/4 at 6.34 Å and 1/4 at 7.08 Å", "energy_meV_per_magnetic_atom": -4.4}, {"order": "spins opposed in half of the Mn–Mn pairs at 3.68 Å, 3/4 at 6.34 Å and 3/4 at 7.08 Å", "energy_meV_per_magnetic_atom": -4.2}, {"order": "spins opposed in none of the Mn–Mn pairs at 3.68 Å, all at 6.34 Å and all at 7.08 Å", "energy_meV_per_magnetic_atom": -1.3}, {"order": "parallel spins", "energy_meV_per_magnetic_atom": 0}]}, "structure": {"cell": {"a": 12.128, "b": 3.682, "c": 8.159, "beta": 124.89}, "sites": [["Mn", "2a", 0, 0, 0], ["Sn", "4i", 0.1841, 0, 0.7822], ["O", "4i", 0.1932, 0, 0.0565], ["Br", "4i", 0.4194, 0, 0.71]], "relaxed_in": "r²SCAN+U+rVV10 (U = 1.7 eV on Mn)", "starting_structure": "a calculated one from the Alexandria database"}, "ground_state": {"method": "r²SCAN+U+rVV10", "program": "dft", "energy_above_hull_meV_per_atom": 7}, "notes_on_the_results": {"notes": ["By their coarse meshes of k-points, the list's energies can be several meV off.", "Spins are opposed in all of the Mn–Mn pairs at 3.68 Å. The spins form alternating (1 1 −1) layers, 3.4 Å apart.", "This is the lowest state found from 11 collinear starts. The list's distances and energies, per Mn, are from rougher runs with fewer k-points, on the structure relaxed from parallel spins. With the two compared states relaxed and with the full k-points, this state lies 6.0 meV per Mn below parallel spins. The list leaves out further states, from −1.0 up."]}}